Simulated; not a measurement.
{"series": "Wet etching of GeH₂(GeH₃)–GeH₃, with 3 further water molecules", "what_changes": "the etchant", "about": "These values are gathered from the members' own records, and the series may have further members that aren't given here. A pair of members is compared in the methods that have both. The methods disagree on it if two put it in opposite orders, each by more than any stated margin, and it's otherwise too close to tell if one is within that margin. Signs are counted likewise. A percentage is null where the mean size is within the margin. Agreement between methods doesn't show that they're right.", "quantities": [{"quantity": "the free-energy barrier at 25 °C, in kJ/mol, as the largest rise from the separate reactants, their complex or an intermediate", "methods_and_checks": ["Each cluster is a free molecule, whose name gives the bond that breaks after a dash, or as atoms 1 and 2 of its SMILES, and one step's rate isn't a film's etch rate. The functionals' values are def2-TZVPD single points by PySCF 2.15.1, in SMD water unless another continuum is named, on B3LYP-D4's structures, which a learned potential proposed, and with B3LYP-D4's vibrations. Any CCSD(T) is Psi4 1.11's DLPNO, with MP2's correction to the basis limit and ωB97M-V's solvation. The separate reactants are the cluster alone, and the etchant with its waters, each at 1 mol/L but for water, which is pure. Every method's barrier is along the path whose top is the lowest found by ωB97M-V, though it may start from a minimum beside that path, and every method's highest free energy is on that same path, which needn't be the lowest by the other methods. These calculations missed their check against measurements. ωB97M-V's barriers are 13 kJ/mol (17%) off on average for molecules in water, and order 49 of 53 clearly different pairs rightly, but its differences are about as far off as the measured ones are large. Against films' etch rates it's 27 kJ/mol (30%) off for Si, Ge and their compounds, and 44 (54%) too low for metals' oxides. It orders only 24 of 35 clear pairs of films rightly, and wrongly makes nitride faster than silica in dilute HF, and Ge slower than Si in H₂O₂.", {"for": ["OH⁻", "H₃O⁺ (hydrolysis)", "water, helped by HF", "water, helped by F⁻", "water, helped by H₃PO₄", "water, helped by NH₃", "water, helped by ethylenediamine", "OH⁻ with N(CH₃)₄⁺"], "about": "Water's own path also runs in such a bath, so a barrier above water's doesn't mean that this etchant slows the step."}, {"for": ["two HF", "HF with H₃O⁺", "F⁻ with NH₄⁺", "HF₂⁻ with NH₄⁺", "HF with HCl", "HF with acetic acid", "HCl", "OH⁻ with N(CH₃)₄⁺", "H₂O₂ with H₃O⁺, as an oxidant", "H₂O₂ with HF, as an oxidant", "H₂O₂ with F⁻, as an oxidant", "H₂O₂ with NH₃, as an oxidant", "H₂O₂ with HCl, as an oxidant", "peracetic acid with HF, as an oxidant", "H₂SO₅, as an oxidant"], "about": "The etchant's parts start together, and the cost of bringing them together from a dilute bath is left out."}, {"for": ["H₂O₂, as an oxidant", "HO₂⁻, as an oxidant", "peracetic acid, as an oxidant", "H₂O₂ with H₃O⁺, as an oxidant", "H₂O₂ with HF, as an oxidant", "H₂O₂ with F⁻, as an oxidant", "H₂O₂ with NH₃, as an oxidant", "H₂O₂ with HCl, as an oxidant", "peracetic acid with HF, as an oxidant", "H₂SO₅, as an oxidant"], "about": "In our oxidations by peroxides, ωB97M-V is on average 14 kJ/mol (about 12% of the barrier) above CCSD(T) at 100 highest saddles whose O–O is over 1.7 Å, by up to 49, but on average level with it at 292 shorter ones. So a barrier with a long O–O is probably too high, and its choice between two mechanisms with unlike O–O lengths is unreliable."}, {"for": ["H₂O₂, as an oxidant", "HO₂⁻, as an oxidant", "peracetic acid, as an oxidant", "H₂O₂ with H₃O⁺, as an oxidant", "H₂O₂ with HF, as an oxidant", "H₂O₂ with F⁻, as an oxidant", "H₂O₂ with NH₃, as an oxidant", "H₂O₂ with HCl, as an oxidant", "peracetic acid with HF, as an oxidant", "H₂SO₅, as an oxidant", "HOCl, as an oxidant", "ClO⁻, as an oxidant", "Cl₂, as an oxidant", "Br₂, as an oxidant"], "about": "The products' complex is the lowest oxidised form that was found, which may lie further steps beyond the last saddle."}, {"for": ["HOCl, as an oxidant", "ClO⁻, as an oxidant"], "about": "The search sought only the transfer of the oxidant's O, and not of its Cl, which may be much faster."}], "members": [{"member": "water", "note": "Direct. Its record lists a doubt.", "ωB97M-V": 168.8, "PBE0-D3(BJ)": 172.8, "r²SCAN-D4": 170.7, "LC-ωPBE-D3(BJ)": 185.7, "CCSD(T)": 183.8, "ωB97M-V in C-PCM": 192.1}, {"member": "OH⁻", "note": "Direct. Its record lists a doubt.", "ωB97M-V": 110.6, "PBE0-D3(BJ)": 107.4, "r²SCAN-D4": 94.8, "LC-ωPBE-D3(BJ)": 120.1, "CCSD(T)": 112.3, "ωB97M-V in C-PCM": 101.6}, {"member": "H₃O⁺ (hydrolysis)", "note": "Direct.", "ωB97M-V": 192.7, "PBE0-D3(BJ)": 190.1, "r²SCAN-D4": 181.7, "LC-ωPBE-D3(BJ)": 201.2, "ωB97M-V in C-PCM": 205.5}, {"member": "HF", "note": "Direct.", "ωB97M-V": 159.7, "PBE0-D3(BJ)": 163.4, "r²SCAN-D4": 153.8, "LC-ωPBE-D3(BJ)": 170.1, "CCSD(T)": 179.1, "ωB97M-V in C-PCM": 172.4}, {"member": "F⁻", "note": "Direct.", "ωB97M-V": 159.2, "PBE0-D3(BJ)": 162.3, "r²SCAN-D4": 148.2, "LC-ωPBE-D3(BJ)": 171.6, "CCSD(T)": 178.8, "ωB97M-V in C-PCM": 148.0}, {"member": "HF₂⁻", "note": "Direct. Its record lists a doubt.", "ωB97M-V": 155.6, "PBE0-D3(BJ)": 158.7, "r²SCAN-D4": 151.8, "LC-ωPBE-D3(BJ)": 172.6, "CCSD(T)": 170.3, "ωB97M-V in C-PCM": 160.4}, {"member": "two HF", "note": "Direct. Its zero leaves out the coming together of HF and HF from a dilute bath, whose free energy is +4 kJ/mol by ωB97M-V at 1 mol/L, from three waters round each.", "ωB97M-V": 163.2, "PBE0-D3(BJ)": 166.8, "r²SCAN-D4": 158.9, "LC-ωPBE-D3(BJ)": 175.0, "ωB97M-V in C-PCM": 179.9}, {"member": "H₂F₃⁻", "note": "Direct.", "ωB97M-V": 147.8, "PBE0-D3(BJ)": 155.6, "r²SCAN-D4": 141.4, "LC-ωPBE-D3(BJ)": 162.9, "ωB97M-V in C-PCM": 167.5}, {"member": "HF with H₃O⁺", "note": "Direct. Its zero leaves out the coming together of HF and H₃O⁺ from a dilute bath, whose free energy is +21 kJ/mol by ωB97M-V at 1 mol/L, from three waters round each.", "ωB97M-V": 175.6, "PBE0-D3(BJ)": 178.5, "r²SCAN-D4": 173.5, "ωB97M-V in C-PCM": 205.2}, {"member": "F⁻ with NH₄⁺", "note": "Direct. Its zero leaves out the coming together of F⁻ and NH₄⁺ from a dilute bath, whose free energy is −6 kJ/mol by ωB97M-V at 1 mol/L, from three waters round each.", "ωB97M-V": 166.2, "PBE0-D3(BJ)": 167.2, "r²SCAN-D4": 159.6, "LC-ωPBE-D3(BJ)": 178.3, "ωB97M-V in C-PCM": 156.2}, {"member": "HF₂⁻ with NH₄⁺", "note": "Direct. Its zero leaves out the coming together of HF₂⁻ and NH₄⁺ from a dilute bath, whose free energy is +11 kJ/mol by ωB97M-V at 1 mol/L, from three waters round each.", "ωB97M-V": 151.2, "PBE0-D3(BJ)": 158.3, "r²SCAN-D4": 151.4, "LC-ωPBE-D3(BJ)": 167.6, "ωB97M-V in C-PCM": 164.6}, {"member": "HF with HCl", "note": "Direct. Its zero leaves out the coming together of Cl⁻, H₃O⁺ and HF from a dilute bath, whose free energy is +45 kJ/mol by ωB97M-V at 1 mol/L, from three waters round each.", "ωB97M-V": 162.7, "PBE0-D3(BJ)": 161.2, "r²SCAN-D4": 153.8, "LC-ωPBE-D3(BJ)": 172.2, "ωB97M-V in C-PCM": 173.8}, {"member": "HF with acetic acid", "note": "Direct. Its zero leaves out the coming together of C₂H₄O₂ and HF from a dilute bath, whose free energy is +5 kJ/mol by ωB97M-V at 1 mol/L, from three waters round each.", "ωB97M-V": 156.1, "PBE0-D3(BJ)": 160.1, "r²SCAN-D4": 151.9, "LC-ωPBE-D3(BJ)": 165.7, "ωB97M-V in C-PCM": 171.3}, {"member": "water, helped by HF", "note": "Direct.", "ωB97M-V": 164.9, "PBE0-D3(BJ)": 169.7, "r²SCAN-D4": 164.6, "LC-ωPBE-D3(BJ)": 177.1, "ωB97M-V in C-PCM": 182.4}, {"member": "water, helped by F⁻", "note": "Direct.", "ωB97M-V": 168.3, "PBE0-D3(BJ)": 165.2, "r²SCAN-D4": 161.9, "LC-ωPBE-D3(BJ)": 181.1, "ωB97M-V in C-PCM": 166.2}, {"member": "H₃PO₄", "note": "Direct.", "ωB97M-V": 169.1, "PBE0-D3(BJ)": 168.2, "r²SCAN-D4": 166.1, "LC-ωPBE-D3(BJ)": 180.6, "ωB97M-V in C-PCM": 182.2}, {"member": "water, helped by H₃PO₄", "note": "Direct.", "ωB97M-V": 178.0, "PBE0-D3(BJ)": 179.2, "r²SCAN-D4": 177.0, "LC-ωPBE-D3(BJ)": 190.3, "ωB97M-V in C-PCM": 190.7}, {"member": "HCl", "note": "Direct. Its zero leaves out the coming together of Cl⁻ and H₃O⁺ from a dilute bath, whose free energy is +22 kJ/mol by ωB97M-V at 1 mol/L, from three waters round each.", "ωB97M-V": 141.7, "PBE0-D3(BJ)": 143.9, "r²SCAN-D4": 143.5, "LC-ωPBE-D3(BJ)": 150.2, "ωB97M-V in C-PCM": 152.2}, {"member": "NH₃", "note": "Direct.", "ωB97M-V": 154.5, "PBE0-D3(BJ)": 152.9, "r²SCAN-D4": 147.7, "LC-ωPBE-D3(BJ)": 162.4, "ωB97M-V in C-PCM": 163.5}, {"member": "water, helped by NH₃", "note": "Direct.", "ωB97M-V": 145.1, "PBE0-D3(BJ)": 133.0, "r²SCAN-D4": 129.1, "LC-ωPBE-D3(BJ)": 145.5, "ωB97M-V in C-PCM": 148.2}, {"member": "water, helped by ethylenediamine", "note": "Direct.", "ωB97M-V": 129.3, "PBE0-D3(BJ)": 120.7, "r²SCAN-D4": 119.8, "LC-ωPBE-D3(BJ)": 130.3, "ωB97M-V in C-PCM": 131.7}, {"member": "OH⁻ with N(CH₃)₄⁺", "note": "Direct. Its zero leaves out the coming together of C₄H₁₂N⁺ and OH⁻ from a dilute bath, whose free energy is +6 kJ/mol by ωB97M-V at 1 mol/L, from three waters round each.", "ωB97M-V": 100.5, "PBE0-D3(BJ)": 96.7, "r²SCAN-D4": 95.7, "LC-ωPBE-D3(BJ)": 107.2, "ωB97M-V in C-PCM": 94.0}, {"member": "NH₂O⁻", "note": "Direct.", "ωB97M-V": 124.7, "PBE0-D3(BJ)": 128.2, "r²SCAN-D4": 117.4, "LC-ωPBE-D3(BJ)": 136.0, "ωB97M-V in C-PCM": 124.0}, {"member": "HO₂⁻, keeping its O–O bond", "note": "Direct. Its record lists a doubt.", "ωB97M-V": 119.0, "PBE0-D3(BJ)": 118.9, "r²SCAN-D4": 110.0, "LC-ωPBE-D3(BJ)": 130.9, "ωB97M-V in C-PCM": 112.2}, {"member": "H₂O₂, as an oxidant", "note": "Oxidation in one step. Its record lists a doubt.", "ωB97M-V": 177.0, "LC-ωPBE-D3(BJ)": 201.9, "ωB97M-V in C-PCM": 180.3}, {"member": "HO₂⁻, as an oxidant", "note": "Oxidation in one step.", "ωB97M-V": 134.1, "PBE0-D3(BJ)": 122.6, "r²SCAN-D4": 92.2, "LC-ωPBE-D3(BJ)": 164.1, "CCSD(T)": 128.3, "ωB97M-V in C-PCM": 126.3}, {"member": "peracetic acid, as an oxidant", "note": "Oxidation in one step.", "ωB97M-V": 146.5, "PBE0-D3(BJ)": 124.6, "r²SCAN-D4": 87.1, "LC-ωPBE-D3(BJ)": 172.4, "ωB97M-V in C-PCM": 161.0}, {"member": "H₂O₂ with H₃O⁺, as an oxidant", "note": "Oxidation in one step. Its zero leaves out the coming together of H₂O₂ and H₃O⁺ from a dilute bath, whose free energy is +17 kJ/mol by ωB97M-V at 1 mol/L, from three waters round each.", "ωB97M-V": 155.1, "PBE0-D3(BJ)": 134.1, "r²SCAN-D4": 96.2, "LC-ωPBE-D3(BJ)": 182.4, "ωB97M-V in C-PCM": 151.5}, {"member": "H₂O₂ with HF, as an oxidant", "note": "Oxidation in one step. Its zero leaves out the coming together of HF and H₂O₂ from a dilute bath, whose free energy is +10 kJ/mol by ωB97M-V at 1 mol/L, from three waters round each. Its record lists a doubt.", "ωB97M-V": 165.7, "PBE0-D3(BJ)": 142.0, "r²SCAN-D4": 101.0, "LC-ωPBE-D3(BJ)": 192.4, "ωB97M-V in C-PCM": 168.1}, {"member": "H₂O₂ with F⁻, as an oxidant", "note": "Oxidation in one step. Its zero leaves out the coming together of F⁻ and H₂O₂ from a dilute bath, whose free energy is −6 kJ/mol by ωB97M-V at 1 mol/L, from three waters round each. Its record lists a doubt.", "ωB97M-V": 184.3, "PBE0-D3(BJ)": 170.2, "LC-ωPBE-D3(BJ)": 211.4, "ωB97M-V in C-PCM": 171.6}, {"member": "H₂O₂ with NH₃, as an oxidant", "note": "Oxidation in one step. Its zero leaves out the coming together of NH₃ and H₂O₂ from a dilute bath, whose free energy is +3 kJ/mol by ωB97M-V at 1 mol/L, from three waters round each.", "ωB97M-V": 148.1, "PBE0-D3(BJ)": 133.4, "r²SCAN-D4": 103.5, "LC-ωPBE-D3(BJ)": 172.6, "ωB97M-V in C-PCM": 151.3}, {"member": "H₂O₂ with HCl, as an oxidant", "note": "Oxidation in one step. Its zero leaves out the coming together of Cl⁻, H₃O⁺ and H₂O₂ from a dilute bath, whose free energy is +42 kJ/mol by ωB97M-V at 1 mol/L, from three waters round each.", "ωB97M-V": 155.0, "PBE0-D3(BJ)": 137.6, "r²SCAN-D4": 102.6, "LC-ωPBE-D3(BJ)": 182.1, "ωB97M-V in C-PCM": 161.4}, {"member": "peracetic acid with HF, as an oxidant", "note": "Oxidation in one step. Its zero leaves out the coming together of C₂H₄O₃ and HF from a dilute bath, whose free energy is +7 kJ/mol by ωB97M-V at 1 mol/L, from three waters round each. Its record lists a doubt.", "ωB97M-V": 154.8, "PBE0-D3(BJ)": 129.0, "r²SCAN-D4": 88.7, "LC-ωPBE-D3(BJ)": 178.9, "ωB97M-V in C-PCM": 164.7}, {"member": "H₂SO₅, as an oxidant", "note": "Oxidation in one step. Its zero leaves out the coming together of HSO₅⁻ and H₃O⁺ from a dilute bath, whose free energy is +20 kJ/mol by ωB97M-V at 1 mol/L, from three waters round each. Its record lists a doubt.", "ωB97M-V": 146.9, "PBE0-D3(BJ)": 118.2, "r²SCAN-D4": 85.5, "LC-ωPBE-D3(BJ)": 168.1, "ωB97M-V in C-PCM": 163.7}, {"member": "HOCl, as an oxidant", "note": "Oxidation in one step. Its record lists a doubt.", "ωB97M-V": 143.1, "PBE0-D3(BJ)": 117.7, "r²SCAN-D4": 87.9, "LC-ωPBE-D3(BJ)": 171.1, "ωB97M-V in C-PCM": 154.8}, {"member": "ClO⁻, as an oxidant", "note": "Oxidation in one step.", "ωB97M-V": 129.1, "PBE0-D3(BJ)": 113.7, "r²SCAN-D4": 83.7, "LC-ωPBE-D3(BJ)": 161.1, "ωB97M-V in C-PCM": 121.2}, {"member": "Cl₂, as an oxidant", "note": "Oxidation in one step.", "ωB97M-V": 103.6, "PBE0-D3(BJ)": 72.9, "r²SCAN-D4": 61.8, "LC-ωPBE-D3(BJ)": 120.2, "ωB97M-V in C-PCM": 131.9}, {"member": "Br₂, as an oxidant", "note": "Oxidation in one step.", "ωB97M-V": 103.8, "PBE0-D3(BJ)": 69.9, "r²SCAN-D4": 61.6, "LC-ωPBE-D3(BJ)": 118.2, "ωB97M-V in C-PCM": 130.5}]}, {"quantity": "the path's highest free energy above the separate reactants at 25 °C, in kJ/mol", "methods_and_checks": ["Each cluster is a free molecule, whose name gives the bond that breaks after a dash, or as atoms 1 and 2 of its SMILES, and one step's rate isn't a film's etch rate. The functionals' values are def2-TZVPD single points by PySCF 2.15.1, in SMD water unless another continuum is named, on B3LYP-D4's structures, which a learned potential proposed, and with B3LYP-D4's vibrations. Any CCSD(T) is Psi4 1.11's DLPNO, with MP2's correction to the basis limit and ωB97M-V's solvation. The separate reactants are the cluster alone, and the etchant with its waters, each at 1 mol/L but for water, which is pure. Every method's barrier is along the path whose top is the lowest found by ωB97M-V, though it may start from a minimum beside that path, and every method's highest free energy is on that same path, which needn't be the lowest by the other methods. These calculations missed their check against measurements. ωB97M-V's barriers are 13 kJ/mol (17%) off on average for molecules in water, and order 49 of 53 clearly different pairs rightly, but its differences are about as far off as the measured ones are large. Against films' etch rates it's 27 kJ/mol (30%) off for Si, Ge and their compounds, and 44 (54%) too low for metals' oxides. It orders only 24 of 35 clear pairs of films rightly, and wrongly makes nitride faster than silica in dilute HF, and Ge slower than Si in H₂O₂.", {"for": ["OH⁻", "H₃O⁺ (hydrolysis)", "water, helped by HF", "water, helped by F⁻", "water, helped by H₃PO₄", "water, helped by NH₃", "water, helped by ethylenediamine", "OH⁻ with N(CH₃)₄⁺"], "about": "Water's own path also runs in such a bath, so a barrier above water's doesn't mean that this etchant slows the step."}, {"for": ["two HF", "HF with H₃O⁺", "F⁻ with NH₄⁺", "HF₂⁻ with NH₄⁺", "HF with HCl", "HF with acetic acid", "HCl", "OH⁻ with N(CH₃)₄⁺", "H₂O₂ with H₃O⁺, as an oxidant", "H₂O₂ with HF, as an oxidant", "H₂O₂ with F⁻, as an oxidant", "H₂O₂ with NH₃, as an oxidant", "H₂O₂ with HCl, as an oxidant", "peracetic acid with HF, as an oxidant", "H₂SO₅, as an oxidant"], "about": "The etchant's parts start together, and the cost of bringing them together from a dilute bath is left out."}, {"for": ["H₂O₂, as an oxidant", "HO₂⁻, as an oxidant", "peracetic acid, as an oxidant", "H₂O₂ with H₃O⁺, as an oxidant", "H₂O₂ with HF, as an oxidant", "H₂O₂ with F⁻, as an oxidant", "H₂O₂ with NH₃, as an oxidant", "H₂O₂ with HCl, as an oxidant", "peracetic acid with HF, as an oxidant", "H₂SO₅, as an oxidant"], "about": "In our oxidations by peroxides, ωB97M-V is on average 14 kJ/mol (about 12% of the barrier) above CCSD(T) at 100 highest saddles whose O–O is over 1.7 Å, by up to 49, but on average level with it at 292 shorter ones. So a barrier with a long O–O is probably too high, and its choice between two mechanisms with unlike O–O lengths is unreliable."}, {"for": ["H₂O₂, as an oxidant", "HO₂⁻, as an oxidant", "peracetic acid, as an oxidant", "H₂O₂ with H₃O⁺, as an oxidant", "H₂O₂ with HF, as an oxidant", "H₂O₂ with F⁻, as an oxidant", "H₂O₂ with NH₃, as an oxidant", "H₂O₂ with HCl, as an oxidant", "peracetic acid with HF, as an oxidant", "H₂SO₅, as an oxidant", "HOCl, as an oxidant", "ClO⁻, as an oxidant", "Cl₂, as an oxidant", "Br₂, as an oxidant"], "about": "The products' complex is the lowest oxidised form that was found, which may lie further steps beyond the last saddle."}, {"for": ["HOCl, as an oxidant", "ClO⁻, as an oxidant"], "about": "The search sought only the transfer of the oxidant's O, and not of its Cl, which may be much faster."}], "members": [{"member": "water", "ωB97M-V": 168.8, "PBE0-D3(BJ)": 172.8, "r²SCAN-D4": 170.7, "LC-ωPBE-D3(BJ)": 185.7, "CCSD(T)": 183.8, "ωB97M-V in C-PCM": 192.1}, {"member": "OH⁻", "ωB97M-V": 110.6, "PBE0-D3(BJ)": 107.4, "r²SCAN-D4": 94.8, "LC-ωPBE-D3(BJ)": 120.1, "CCSD(T)": 112.3, "ωB97M-V in C-PCM": 101.6}, {"member": "H₃O⁺ (hydrolysis)", "ωB97M-V": 192.7, "PBE0-D3(BJ)": 190.1, "r²SCAN-D4": 181.7, "LC-ωPBE-D3(BJ)": 201.2, "ωB97M-V in C-PCM": 205.5}, {"member": "HF", "ωB97M-V": 159.7, "PBE0-D3(BJ)": 163.4, "r²SCAN-D4": 153.8, "LC-ωPBE-D3(BJ)": 170.1, "CCSD(T)": 179.1, "ωB97M-V in C-PCM": 172.4}, {"member": "F⁻", "ωB97M-V": 159.2, "PBE0-D3(BJ)": 162.3, "r²SCAN-D4": 148.2, "LC-ωPBE-D3(BJ)": 171.6, "CCSD(T)": 178.8, "ωB97M-V in C-PCM": 148.0}, {"member": "HF₂⁻", "ωB97M-V": 155.6, "PBE0-D3(BJ)": 158.7, "r²SCAN-D4": 151.8, "LC-ωPBE-D3(BJ)": 172.6, "CCSD(T)": 170.3, "ωB97M-V in C-PCM": 160.4}, {"member": "two HF", "ωB97M-V": 163.2, "PBE0-D3(BJ)": 166.8, "r²SCAN-D4": 158.9, "LC-ωPBE-D3(BJ)": 175.0, "ωB97M-V in C-PCM": 179.9}, {"member": "H₂F₃⁻", "ωB97M-V": 147.8, "PBE0-D3(BJ)": 155.6, "r²SCAN-D4": 141.4, "LC-ωPBE-D3(BJ)": 162.9, "ωB97M-V in C-PCM": 167.5}, {"member": "HF with H₃O⁺", "ωB97M-V": 175.6, "PBE0-D3(BJ)": 178.5, "r²SCAN-D4": 173.5, "ωB97M-V in C-PCM": 205.2}, {"member": "F⁻ with NH₄⁺", "ωB97M-V": 166.2, "PBE0-D3(BJ)": 167.2, "r²SCAN-D4": 159.6, "LC-ωPBE-D3(BJ)": 178.3, "ωB97M-V in C-PCM": 156.2}, {"member": "HF₂⁻ with NH₄⁺", "ωB97M-V": 151.2, "PBE0-D3(BJ)": 158.3, "r²SCAN-D4": 151.4, "LC-ωPBE-D3(BJ)": 167.6, "ωB97M-V in C-PCM": 164.6}, {"member": "HF with HCl", "ωB97M-V": 162.7, "PBE0-D3(BJ)": 161.2, "r²SCAN-D4": 153.8, "LC-ωPBE-D3(BJ)": 172.2, "ωB97M-V in C-PCM": 173.8}, {"member": "HF with acetic acid", "ωB97M-V": 156.1, "PBE0-D3(BJ)": 160.1, "r²SCAN-D4": 151.9, "LC-ωPBE-D3(BJ)": 165.7, "ωB97M-V in C-PCM": 171.3}, {"member": "water, helped by HF", "ωB97M-V": 164.9, "PBE0-D3(BJ)": 169.7, "r²SCAN-D4": 164.6, "LC-ωPBE-D3(BJ)": 177.1, "ωB97M-V in C-PCM": 182.4}, {"member": "water, helped by F⁻", "ωB97M-V": 168.3, "PBE0-D3(BJ)": 165.2, "r²SCAN-D4": 161.9, "LC-ωPBE-D3(BJ)": 181.1, "ωB97M-V in C-PCM": 166.2}, {"member": "H₃PO₄", "ωB97M-V": 169.1, "PBE0-D3(BJ)": 168.2, "r²SCAN-D4": 166.1, "LC-ωPBE-D3(BJ)": 180.6, "ωB97M-V in C-PCM": 182.2}, {"member": "water, helped by H₃PO₄", "ωB97M-V": 178.0, "PBE0-D3(BJ)": 179.2, "r²SCAN-D4": 177.0, "LC-ωPBE-D3(BJ)": 190.3, "ωB97M-V in C-PCM": 190.7}, {"member": "HCl", "ωB97M-V": 141.7, "PBE0-D3(BJ)": 143.9, "r²SCAN-D4": 143.5, "LC-ωPBE-D3(BJ)": 150.2, "ωB97M-V in C-PCM": 152.2}, {"member": "NH₃", "ωB97M-V": 154.5, "PBE0-D3(BJ)": 152.9, "r²SCAN-D4": 147.7, "LC-ωPBE-D3(BJ)": 162.4, "ωB97M-V in C-PCM": 163.5}, {"member": "water, helped by NH₃", "ωB97M-V": 145.1, "PBE0-D3(BJ)": 133.0, "r²SCAN-D4": 129.1, "LC-ωPBE-D3(BJ)": 145.5, "ωB97M-V in C-PCM": 148.2}, {"member": "water, helped by ethylenediamine", "ωB97M-V": 129.3, "PBE0-D3(BJ)": 120.7, "r²SCAN-D4": 119.8, "LC-ωPBE-D3(BJ)": 130.3, "ωB97M-V in C-PCM": 131.7}, {"member": "OH⁻ with N(CH₃)₄⁺", "ωB97M-V": 100.5, "PBE0-D3(BJ)": 96.7, "r²SCAN-D4": 95.7, "LC-ωPBE-D3(BJ)": 107.2, "ωB97M-V in C-PCM": 94.0}, {"member": "NH₂O⁻", "ωB97M-V": 124.7, "PBE0-D3(BJ)": 128.2, "r²SCAN-D4": 117.4, "LC-ωPBE-D3(BJ)": 136.0, "ωB97M-V in C-PCM": 124.0}, {"member": "HO₂⁻, keeping its O–O bond", "ωB97M-V": 119.0, "PBE0-D3(BJ)": 118.9, "r²SCAN-D4": 110.0, "LC-ωPBE-D3(BJ)": 130.9, "ωB97M-V in C-PCM": 112.2}, {"member": "H₂O₂, as an oxidant", "ωB97M-V": 177.0, "LC-ωPBE-D3(BJ)": 201.9, "ωB97M-V in C-PCM": 180.3}, {"member": "HO₂⁻, as an oxidant", "ωB97M-V": 134.1, "PBE0-D3(BJ)": 122.6, "r²SCAN-D4": 92.2, "LC-ωPBE-D3(BJ)": 164.1, "CCSD(T)": 128.3, "ωB97M-V in C-PCM": 126.3}, {"member": "peracetic acid, as an oxidant", "ωB97M-V": 146.5, "PBE0-D3(BJ)": 124.6, "r²SCAN-D4": 87.1, "LC-ωPBE-D3(BJ)": 172.4, "ωB97M-V in C-PCM": 161.0}, {"member": "H₂O₂ with H₃O⁺, as an oxidant", "ωB97M-V": 155.1, "PBE0-D3(BJ)": 134.1, "r²SCAN-D4": 96.2, "LC-ωPBE-D3(BJ)": 182.4, "ωB97M-V in C-PCM": 151.5}, {"member": "H₂O₂ with HF, as an oxidant", "ωB97M-V": 165.7, "PBE0-D3(BJ)": 142.0, "r²SCAN-D4": 101.0, "LC-ωPBE-D3(BJ)": 192.4, "ωB97M-V in C-PCM": 168.1}, {"member": "H₂O₂ with F⁻, as an oxidant", "ωB97M-V": 184.3, "PBE0-D3(BJ)": 170.2, "LC-ωPBE-D3(BJ)": 211.4, "ωB97M-V in C-PCM": 171.6}, {"member": "H₂O₂ with NH₃, as an oxidant", "ωB97M-V": 148.1, "PBE0-D3(BJ)": 133.4, "r²SCAN-D4": 103.5, "LC-ωPBE-D3(BJ)": 172.6, "ωB97M-V in C-PCM": 151.3}, {"member": "H₂O₂ with HCl, as an oxidant", "ωB97M-V": 155.0, "PBE0-D3(BJ)": 137.6, "r²SCAN-D4": 102.6, "LC-ωPBE-D3(BJ)": 182.1, "ωB97M-V in C-PCM": 161.4}, {"member": "peracetic acid with HF, as an oxidant", "ωB97M-V": 154.8, "PBE0-D3(BJ)": 129.0, "r²SCAN-D4": 88.7, "LC-ωPBE-D3(BJ)": 178.9, "ωB97M-V in C-PCM": 164.7}, {"member": "H₂SO₅, as an oxidant", "ωB97M-V": 146.9, "PBE0-D3(BJ)": 118.2, "r²SCAN-D4": 85.5, "LC-ωPBE-D3(BJ)": 168.1, "ωB97M-V in C-PCM": 163.7}, {"member": "HOCl, as an oxidant", "ωB97M-V": 143.1, "PBE0-D3(BJ)": 117.7, "r²SCAN-D4": 87.9, "LC-ωPBE-D3(BJ)": 171.1, "ωB97M-V in C-PCM": 154.8}, {"member": "ClO⁻, as an oxidant", "ωB97M-V": 129.1, "PBE0-D3(BJ)": 113.7, "r²SCAN-D4": 83.7, "LC-ωPBE-D3(BJ)": 161.1, "ωB97M-V in C-PCM": 121.2}, {"member": "Cl₂, as an oxidant", "ωB97M-V": 103.6, "PBE0-D3(BJ)": 72.9, "r²SCAN-D4": 61.8, "LC-ωPBE-D3(BJ)": 120.2, "ωB97M-V in C-PCM": 131.9}, {"member": "Br₂, as an oxidant", "ωB97M-V": 103.8, "PBE0-D3(BJ)": 69.9, "r²SCAN-D4": 61.6, "LC-ωPBE-D3(BJ)": 118.2, "ωB97M-V in C-PCM": 130.5}]}, {"quantity": "the free energy of the whole reaction with the neutral reagent, between separate molecules with no explicit water at 25 °C, in kJ/mol", "methods_and_checks": ["Each cluster is a free molecule, whose name gives the bond that breaks after a dash, or as atoms 1 and 2 of its SMILES, and one step's rate isn't a film's etch rate. The functionals' values are def2-TZVPD single points by PySCF 2.15.1, in SMD water unless another continuum is named, on B3LYP-D4's structures, which a learned potential proposed, and with B3LYP-D4's vibrations. Any CCSD(T) is Psi4 1.11's DLPNO, with MP2's correction to the basis limit and ωB97M-V's solvation. The separate reactants are the cluster alone, and the etchant with its waters, each at 1 mol/L but for water, which is pure.", "Against eight measured equilibria, ωB97M-V's net reactions are 28 kJ/mol (109%) too favourable for the four in which HF replaces a borate's OH, and 6 (47%) off on average for the rest.", {"for": ["HF"], "about": "Against the NBS tables (Wagman et al., J. Phys. Chem. Ref. Data 11, Suppl. 2, 1982), ωB97M-V in SMD hydrates a lone HF 14 kJ/mol (43%) too weakly, and a water 4 kJ/mol (16%) too strongly, which by itself makes the side with HF too high."}], "members": [{"member": "water", "ωB97M-V": 8.3, "PBE0-D3(BJ)": 20.3, "r²SCAN-D4": 10.3, "LC-ωPBE-D3(BJ)": 12.8, "CCSD(T)": 15.0, "ωB97M-V in C-PCM": 9.5}, {"member": "HF", "ωB97M-V": -25.9, "PBE0-D3(BJ)": -11.1, "r²SCAN-D4": -23.6, "LC-ωPBE-D3(BJ)": -20.6, "CCSD(T)": -14.6, "ωB97M-V in C-PCM": -20.6}, {"member": "H₃PO₄", "ωB97M-V": -7.4, "PBE0-D3(BJ)": 5.5, "r²SCAN-D4": -0.3, "LC-ωPBE-D3(BJ)": -5.1, "CCSD(T)": -0.8, "ωB97M-V in C-PCM": 5.0}, {"member": "HCl", "ωB97M-V": -45.0, "PBE0-D3(BJ)": -36.9, "r²SCAN-D4": -41.3, "LC-ωPBE-D3(BJ)": -38.8, "CCSD(T)": -39.1, "ωB97M-V in C-PCM": -38.0}, {"member": "NH₃", "ωB97M-V": 37.1, "PBE0-D3(BJ)": 45.5, "r²SCAN-D4": 39.5, "LC-ωPBE-D3(BJ)": 39.4, "CCSD(T)": 40.4, "ωB97M-V in C-PCM": 38.5}, {"member": "H₂O₂, as an oxidant", "ωB97M-V": -341.5, "PBE0-D3(BJ)": -325.2, "r²SCAN-D4": -334.5, "LC-ωPBE-D3(BJ)": -339.6, "CCSD(T)": -347.4, "ωB97M-V in C-PCM": -335.0}, {"member": "peracetic acid, as an oxidant", "ωB97M-V": -344.9, "PBE0-D3(BJ)": -326.2, "r²SCAN-D4": -328.3, "LC-ωPBE-D3(BJ)": -344.0, "CCSD(T)": -348.1, "ωB97M-V in C-PCM": -336.4}, {"member": "H₂SO₅, as an oxidant", "ωB97M-V": -363.7, "PBE0-D3(BJ)": -347.2, "r²SCAN-D4": -349.1, "LC-ωPBE-D3(BJ)": -365.4, "CCSD(T)": -367.3, "ωB97M-V in C-PCM": -356.2}, {"member": "HOCl, as an oxidant", "ωB97M-V": -256.7, "PBE0-D3(BJ)": -241.7, "r²SCAN-D4": -252.8, "LC-ωPBE-D3(BJ)": -258.9, "CCSD(T)": -256.9, "ωB97M-V in C-PCM": -253.0}, {"member": "Cl₂, as an oxidant", "ωB97M-V": -303.7, "PBE0-D3(BJ)": -294.6, "r²SCAN-D4": -300.2, "LC-ωPBE-D3(BJ)": -303.4, "CCSD(T)": -297.4, "ωB97M-V in C-PCM": -291.6}, {"member": "Br₂, as an oxidant", "ωB97M-V": -241.0, "PBE0-D3(BJ)": -233.3, "r²SCAN-D4": -236.3, "LC-ωPBE-D3(BJ)": -240.6, "CCSD(T)": -232.7, "ωB97M-V in C-PCM": -228.8}], "agreement": {"margin": 4.0, "all methods": {"on_each_member's_sign": {"agree": 10, "disagree": 1}, "on_each_pair's_order": {"agree": 54, "disagree": 1}}, "PBE0-D3(BJ) against ωB97M-V": {"on_each_member's_sign": {"agree": 10, "disagree": 1}, "on_each_pair's_order": {"agree": 54, "disagree": 0, "too_close_to_tell": 1}, "mean_difference": 12.7, "mean_absolute_difference_as_percent_of_the_mean_size": 7.1, "mean_absolute_difference_in_changes_between_members_as_percent_of_their_mean_size": 2.4}, "r²SCAN-D4 against ωB97M-V": {"on_each_member's_sign": {"agree": 10, "disagree": 0, "too_close_to_tell": 1}, "on_each_pair's_order": {"agree": 54, "disagree": 0, "too_close_to_tell": 1}, "mean_difference": 6.16, "mean_absolute_difference_as_percent_of_the_mean_size": 3.4, "mean_absolute_difference_in_changes_between_members_as_percent_of_their_mean_size": 2.8}, "LC-ωPBE-D3(BJ) against ωB97M-V": {"on_each_member's_sign": {"agree": 11, "disagree": 0}, "on_each_pair's_order": {"agree": 54, "disagree": 0, "too_close_to_tell": 1}, "mean_difference": 1.84, "mean_absolute_difference_as_percent_of_the_mean_size": 1.4, "mean_absolute_difference_in_changes_between_members_as_percent_of_their_mean_size": 1.7}, "CCSD(T) against ωB97M-V": {"on_each_member's_sign": {"agree": 10, "disagree": 0, "too_close_to_tell": 1}, "on_each_pair's_order": {"agree": 54, "disagree": 0, "too_close_to_tell": 1}, "mean_difference": 3.23, "mean_absolute_difference_as_percent_of_the_mean_size": 3.1, "mean_absolute_difference_in_changes_between_members_as_percent_of_their_mean_size": 3.5}, "ωB97M-V in C-PCM against ωB97M-V": {"on_each_member's_sign": {"agree": 10, "disagree": 1}, "on_each_pair's_order": {"agree": 54, "disagree": 0, "too_close_to_tell": 1}, "mean_difference": 7.07, "mean_absolute_difference_as_percent_of_the_mean_size": 3.9, "mean_absolute_difference_in_changes_between_members_as_percent_of_their_mean_size": 2.5}}}]}